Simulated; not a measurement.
{"formula": "Sc4PdAu2Zn", "space_group": "R-3m", "property": "Mössbauer parameters", "of": {"nucleus": "197Au"}, "method": {"name": "r²SCAN", "program": "dft", "known_error": "Those of linear gold(I) were 11 to 38% too small, and those of square-planar gold(III) up to 1.9 mm/s off, most of all where the measured one is near zero."}, "notes": ["Spin–orbit coupling is left out, which can move the gradients at and beside Au. In our tests it moved some heavy elements' by next to nothing, and Bi's in Bi₂Se₃ by over half.", "The line was fitted to shifts from −1.47 to +2.45 mm/s, so one outside that range may be further off."], "values": {"sites": {"Au": {"isomer_shift_mm_per_s": null, "quadrupole_splitting_mm_per_s": 0.26, "Vzz_1e21_V_per_m2": 2.45, "asymmetry": 0, "Vzz_axis": "along c (towards a neighbouring Sc)"}}}, "structure": {"cell": {"a": 4.736, "c": 23.226}, "sites": [["Sc", "6c", 0, 0, 0.1223], ["Sc", "6c", 0, 0, 0.3731], ["Pd", "3a", 0, 0, 0], ["Au", "6c", 0, 0, 0.2443], ["Zn", "3b", 0, 0, 0.5]], "relaxed_in": "r²SCAN", "starting_structure": "a calculated one from the Alexandria database"}, "ground_state": {"method": "r²SCAN", "program": "dft", "energy_above_hull_meV_per_atom": 6, "magnetic_order": "none"}, "notes_on_the_results": {"notes": ["The parameters are for atoms at rest. Velocities are for the γ ray of 77.3 keV. The splitting has the sign of eQVzz, for the ground level's tabulated quadrupole moment Q of +547 mb (Stone, IAEA, INDC(NDS)-0833, 2021).", "At Au the isomer shift comes out as +5.83 mm/s.", "By Löwdin's projections in the DFT code, Au's d orbitals hold 9.57 electrons, and dxy + dx²−y² − (dxz + dyz)/2 − dz² is 0.00, with z along the axis of Vzz. These counts move charge from anions to cations, so they compare only between sites with like neighbours, and to about 0.03 electron. A positive imbalance makes Vzz more positive, but uneven p orbitals, which aren't counted, often outweigh it.", "The isomer shift is against a source in Pt, from the density at the nucleus by a straight line that is fitted to the measured shifts of 12 sites. It misses those by nearly a fifth of their range, so the shift isn't given as a value."]}, "run_times": {"this_property": ["r²SCAN single point with electric field gradients (8 atoms, 2,916 k-points): 85 s on 4 vCPUs (Intel Xeon).", "r²SCAN single point with electric field gradients on a coarser k-mesh as a check (8 atoms, 1,372 k-points): 81 s on 4 vCPUs (Intel Xeon).", "r²SCAN single point (8 atoms, 784 k-points): 28 s on 4 vCPUs (AMD EPYC).", "Together these used 13 vCPU-minutes."]}}